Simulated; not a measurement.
{"formula": "C9H11Cu2N15", "space_group": "P-1", "property": "refractive index and optical absorption", "method": {"name": "r²SCAN+rVV10 by independent particles, moved to HSE06's gap, without excitons, local fields, phonons or spin–orbit coupling", "program": "dft", "known_error": "We have no test on magnets, and in our tests on 54 other crystals with direct gaps over 1.2 eV, it missed the refractive index measured below the gap by 3% on average."}, "notes": ["The onsets share the error of HSE06's gap. In our tests on 44 magnetic insulators of 3d metals, HSE06 missed the measured gap, mostly an edge of absorption, by 0.7 eV on average, and was usually too wide.", "Coordinates of k are in the reciprocal axes of the conventional cell.", "The remaining notes are on the crystal's structure and ground state.", "r²SCAN makes azides too stable beside N₂. So an azide can seem stable though the real one would release energy by giving off N₂.", "Without a U, the gap in r²SCAN+rVV10 of a compound with moments on an open d shell can be several times too narrow.", "r²SCAN+rVV10 can choose the wrong magnetic order, or give one to a crystal that really has none."], "caution": "Some of these results are doubtful; see the notes after them.", "values": {"refractive_index_at_long_wavelengths": 1.82, "electronic_permittivity": 3.3, "refractive_index_at_589_nm": 1.87, "refractive_index_at_589_nm_by_polarisation": {"at 45° from b": 1.67, "at 46° from c": 1.89, "at 46° from b": 2.04}, "birefringence_at_long_wavelengths": 0.32, "birefringence_at_589_nm": 0.361, "abbe_number": 17, "onset_of_direct_absorption_at_1_per_μm_eV": 3.17, "onset_above_band_gap_eV": 0.04, "onset_of_direct_absorption_at_10_per_μm_eV": 3.26, "direct_absorption_at_589_nm_per_μm": 0, "efficiency_of_an_ideal_solar_cell_0.5_μm_thick_by_direct_absorption_percent": 3.0}, "structure": {"cell": {"a": 7.548, "b": 8.491, "c": 12.72, "alpha": 84.84, "beta": 80.42, "gamma": 72.65}, "sites": [["Cu", "2i", 0.1604, 0.042, 0.4139], ["Cu", "2i", 0.3103, 0.5445, 0.0826], ["C", "2i", 0.0152, 0.1917, 0.9861], ["C", "2i", 0.1062, 0.3815, 0.8858], ["C", "2i", 0.1801, 0.387, 0.3939], ["C", "2i", 0.2069, 0.1426, 0.9711], ["C", "2i", 0.2119, 0.2887, 0.2384], ["C", "2i", 0.2246, 0.4996, 0.3179], ["C", "2i", 0.2771, 0.2248, 0.6506], ["C", "2i", 0.4451, 0.9644, 0.6462], ["C", "2i", 0.4617, 0.2161, 0.6192], ["N", "2i", 0.0461, 0.659, 0.0676], ["N", "2i", 0.1077, 0.8614, 0.5191], ["N", "2i", 0.1103, 0.9404, 0.2625], ["N", "2i", 0.1721, 0.2543, 0.3429], ["N", "2i", 0.2034, 0.7262, 0.5449], ["N", "2i", 0.2297, 0.8606, 0.2017], ["N", "2i", 0.2444, 0.4363, 0.2195], ["N", "2i", 0.2609, 0.2648, 0.9083], ["N", "2i", 0.2704, 0.0651, 0.6676], ["N", "2i", 0.2567, 0.7275, 0.7889], ["N", "2i", 0.2915, 0.5978, 0.5698], ["N", "2i", 0.3363, 0.6591, 0.8566], ["N", "2i", 0.349, 0.7794, 0.1402], ["N", "2i", 0.4168, 0.5872, 0.929], ["N", "2i", 0.4345, 0.9476, 0.3834], ["H", "2i", 0.0807, 0.8696, 0.9688], ["H", "2i", 0.107, 0.4911, 0.8361], ["H", "2i", 0.1506, 0.0315, 0.694], ["H", "2i", 0.1572, 0.3912, 0.4795], ["H", "2i", 0.1528, 0.3284, 0.6623], ["H", "2i", 0.2152, 0.2077, 0.1769], ["H", "2i", 0.2427, 0.6187, 0.3267], ["H", "2i", 0.3063, 0.0333, 0.9991], ["H", "2i", 0.3987, 0.2618, 0.8815], ["H", "2i", 0.4793, 0.8317, 0.6513], ["H", "2i", 0.4777, 0.6836, 0.4013]], "relaxed_in": "r²SCAN+rVV10", "starting_structure": "a measured one from the Crystallography Open Database"}, "ground_state": {"method": "r²SCAN+rVV10", "program": "dft", "energy_above_hull_meV_per_atom": 306, "magnetic_order": "antiferromagnetic"}, "notes_on_the_results": {"notes": ["Every transition is moved up by 1.78 eV, which makes the least direct gap 3.13 eV, as in HSE06. That is also its band gap.", "The transition across r²SCAN+rVV10's least direct gap, at the zone-boundary point k = (0, 0.5, 0.5), is weak: its Kane energy 2|p|²/m is 0.01 eV, as a mean over polarisations. No transition at that point up to 3.0 eV higher has a mean Kane energy of 1 eV.", "Some polarisation reaches 1 per μm at 3.15 eV, and at 3.39 eV all of them do, a spread of 0.25 eV. The first polarisation lies at 19° from c and the last at 43° from b, 65° apart.", "Up to 10 eV, the mean ε₂, smoothed by 0.1 eV, has peaks of 1.3 at 3.4 eV, 1.5 at 5.0 eV, 1.9 at 6.1 eV and 5.5 at 7.0 eV.", "Sunlight (AM1.5G) offers 1.2 mA/cm² above the band gap of 3.13 eV, of which a film 500 nm thick on a mirror, with no reflection at its front, absorbs 1.1. With only the radiative loss of a perfect absorber with that gap, a film's efficiency would be 3.0%. That is as uncertain as the absorption near the edge.", "The shift exceeds the gap that it corrects, so the strength of the absorption near the edge is uncertain. Where that absorption is strong, the index is uncertain too, even at long wavelengths. In a magnet one shift for all transitions is crude, and those within an ion's own shell, which colour many such crystals, are missing. Local fields would lower the index and the absorption most for light polarised perpendicular to its layers. In our tests on four layered semiconductors, that index less the one within the layers was 0.2 to 0.6 too high, so a large birefringence may be half the real one, and a small one many times too small or of the wrong sign.", "The remaining notes are on the crystal's structure and ground state.", "Its volume ends 6% smaller than in the measured structure from which it began. The calculation leaves out thermal and zero-point expansion."]}, "run_times": {"this_property": ["HSE06 single point with band energies (74 atoms, 12 k-points, bands at 6 k-points, spin-polarised): 1.9 min on 32 vCPUs (AMD EPYC).", "r²SCAN+rVV10 single point with independent-particle optics (74 atoms, 60 k-points, 343 bands, k·p interpolation between the k-points, spin-polarised): 7.8 min on 16 vCPUs (AMD EPYC).", "r²SCAN+rVV10 single point with independent-particle optics (74 atoms, 60 k-points, 1 k-point for the optics, 89 empty bands, spin-polarised): 6.7 min on 16 vCPUs (AMD EPYC).", "Together these used 4.9 vCPU-hours."]}}